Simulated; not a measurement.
{"series": "Single impacts of O at 25 eV on monoclinic HfO₂(-111), along the normal, aimed at a point 0.1 Å from the highest atom of the first element in the host's formula", "what_changes": "the surface's ending or coverage, and with it the atoms at the aim", "about": "These values are gathered from the members' own records, and the series may have further members that aren't given here. A pair of members is compared in the methods that have both. The methods disagree on it if two put it in opposite orders, each by more than any stated margin, and it's otherwise too close to tell if one is within that margin. Signs are counted likewise. A percentage is null where the mean size is within the margin. Agreement between methods doesn't show that they're right.", "quantities": [{"quantity": "the projectile's greatest depth beneath the top layer of Hf atoms, in Å", "methods_and_checks": ["Each value is from one trajectory of a neutral atom into a slab at rest, by Born–Oppenheimer dynamics in VASP in the functional that is named. It hasn't been checked against measurements. That layer's height is the one above which the slab at rest has about one such atom per 30 Å²."], "members": [{"member": "bare monoclinic HfO₂(-111)", "note": "Its highest Hf, which is bonded to 6 O, lies 0.3 Å above that layer, and its highest atom of any kind 1.2 Å. Its own record lists a doubt.", "r²SCAN": -1.47}, {"member": "fluorinated monoclinic HfO₂(-111), with 18.3 F per nm²", "note": "Its highest Hf, which is bonded to 3 O and 5 F, lies 0.3 Å above that layer, and its highest atom of any kind 2.1 Å. Its own record lists a doubt.", "r²SCAN": -1.27}]}, {"quantity": "the greatest kinetic energy of any of the slab's atoms, in eV", "methods_and_checks": ["Each value is from one trajectory of a neutral atom into a slab at rest, by Born–Oppenheimer dynamics in VASP in the functional that is named. It hasn't been checked against measurements."], "members": [{"member": "bare monoclinic HfO₂(-111)", "note": "Its own record lists a doubt.", "r²SCAN": 7.2}, {"member": "fluorinated monoclinic HfO₂(-111), with 18.3 F per nm²", "note": "Its own record lists a doubt.", "r²SCAN": 11.86}]}, {"quantity": "the potential energy at the step with the greatest force on the projectile, in eV", "methods_and_checks": ["Single points in VASP on structures from one r²SCAN trajectory for each member, counted from the slab at rest and the projectile far away. All the methods share those structures, and what an impact leaves is partly chance, so their agreement doesn't make a jump between members a trend. No such energy has been checked against a measurement."], "members": [{"member": "bare monoclinic HfO₂(-111)", "note": "Its own record lists a doubt.", "r²SCAN": 22.47, "r²SCAN+rVV10": 22.38, "PBEsol": 21.32, "RPBE": 22.91}, {"member": "fluorinated monoclinic HfO₂(-111), with 18.3 F per nm²", "note": "Its own record lists a doubt.", "r²SCAN": 9.51, "r²SCAN+rVV10": 9.43, "PBEsol": 8.48, "RPBE": 9.65}], "agreement": {"margin": 0.2, "all methods": {"on_each_member's_sign": {"agree": 2, "disagree": 0}, "on_each_pair's_order": {"agree": 1, "disagree": 0}}, "r²SCAN+rVV10 against r²SCAN": {"on_each_member's_sign": {"agree": 2, "disagree": 0}, "on_each_pair's_order": {"agree": 1, "disagree": 0}, "mean_difference": -0.085, "mean_absolute_difference_as_percent_of_the_mean_size": 0.5, "mean_absolute_difference_in_changes_between_members_as_percent_of_their_mean_size": 0.1}, "PBEsol against r²SCAN": {"on_each_member's_sign": {"agree": 2, "disagree": 0}, "on_each_pair's_order": {"agree": 1, "disagree": 0}, "mean_difference": -1.09, "mean_absolute_difference_as_percent_of_the_mean_size": 6.8, "mean_absolute_difference_in_changes_between_members_as_percent_of_their_mean_size": 0.9}, "RPBE against r²SCAN": {"on_each_member's_sign": {"agree": 2, "disagree": 0}, "on_each_pair's_order": {"agree": 1, "disagree": 0}, "mean_difference": 0.29, "mean_absolute_difference_as_percent_of_the_mean_size": 1.8, "mean_absolute_difference_in_changes_between_members_as_percent_of_their_mean_size": 2.3}}}]}